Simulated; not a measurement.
{"formula": "Y2BiAs", "space_group": "R-3m", "property": "electric field gradients and quadrupole couplings", "method": {"name": "r²SCAN+rVV10", "program": "dft", "known_error": "In our tests on 74 crystals, 83 quadrupole couplings of various elements lay typically 10% from the measured ones, and within 25% four times in five, though small ones can be far off."}, "notes": ["The gradients are for atoms at rest. Vzz is the tensor's principal value of largest size. A coupling is the size of eQVzz/h, for the isotope's tabulated quadrupole moment Q (Stone, IAEA, INDC(NDS)-0833, 2021, and for Bi arXiv:2503.19488). The gradients are calculated with harder PAW data than usual, which can change the gradients at elements other than Bi by about a tenth.", "Spin–orbit coupling is left out, which can move the gradients at and beside Bi. In our tests it moved some heavy elements' by next to nothing, and Bi's in Bi₂Se₃ by over half."], "caution": "Some of these results are doubtful; see the notes after them.", "structure": {"cell": {"a": 4.248, "c": 21.178}, "sites": [["Y", "6c", 0, 0, 0.2427], ["Bi", "3a", 0, 0, 0], ["As", "3b", 0, 0, 0.5]], "relaxed_in": "r²SCAN+rVV10", "starting_structure": "a calculated one from the Alexandria database"}, "values": {"sites": {"Y": {"Vzz_1e21_V_per_m2": 0.1, "asymmetry": 0.0}, "Bi": {"Vzz_1e21_V_per_m2": -1.51, "asymmetry": 0.0, "Vzz_axis": "along c", "isotope": "209Bi", "quadrupole_coupling_size_MHz": 15.4, "highest_NQR_line_MHz": 2.57}, "As": {"Vzz_1e21_V_per_m2": -1.26, "asymmetry": 0.0, "isotope": "75As", "quadrupole_coupling_size_MHz": 9.48, "highest_NQR_line_MHz": 4.74}}}, "ground_state": {"method": "r²SCAN+rVV10", "program": "dft", "energy_above_hull_meV_per_atom": 30, "magnetic_order": "none"}, "notes_on_the_results": {"notes": ["At Bi, a coarser mesh of k-points changes the gradient by 6%.", "By Löwdin's projections, Bi's p orbital along the axis of Vzz holds 1.32 electrons, and the two across it 1.31 each on average. These counts move charge from anions to cations, so they compare only between sites with like neighbours, and to about 0.03 electron. In our tests an imbalance of under 0.2 electron followed the gradient poorly.", "At Y and As, a coarser mesh of k-points may change the gradient by up to a quarter, or by 0.04 × 10²¹ V/m² where it is small.", "The remaining notes are on the crystal's structure and ground state.", "Spin–orbit coupling takes the ground state's density of states at the Fermi level from 0.13 to 0.16 per eV per atom."]}, "run_times": {"this_property": ["r²SCAN+rVV10 single point with electric field gradients, 2 runs (4 atoms, 800 eV cutoff): 18 s (4,000 k-points) and 34 s (8,788 k-points) on 16 vCPUs (AMD EPYC).", "r²SCAN+rVV10 single point (4 atoms, 2,048 k-points): 25 s on 4 vCPUs (AMD EPYC).", "Together these used 16 vCPU-minutes."]}}